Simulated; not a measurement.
{"formula": "Sc3Ir2CuAl3", "space_group": "P-62m", "property": "relaxed structure and formation energy", "method": {"name": "r²SCAN", "program": "dft", "known_error": "On alloys and other crystals with few anions or none in our tests, it missed measured formation enthalpies by 0.05 eV per atom and volumes by 1.5% on average. Its competing phases and elements may have used any of our builds. Put on one zero, their energies agreed within 0.13 meV per atom in nine of ten, but about one magnetic run in fifty ended in another state."}, "notes": ["The values with spin–orbit coupling rest on a further run, with no atom moved. All the others leave it out.", "The hull is built from a list of measured and predicted phases of these elements, in the same method. Most of those were relaxed by a learned potential and then loosely by DFT, which in a few left the potential's cell as it was.", "In our tests the cohesive energies of 22 transition metals missed by 0.4 eV per atom on average, and a compound carries its elements' errors in proportion.", "The states at the Fermi level are averaged over about 0.1 eV.", "The formation energy is relative to hcp Sc (ferromagnetic in r²SCAN, unlike the real metal; the moments lower that metal by about 40 meV per Sc atom), fcc Ir, fcc Cu and fcc Al.", "Our list of phases has no other structure of this formula, so none was compared."], "values": {"formation_energy_eV_per_atom": -0.811, "energy_above_hull_meV_per_atom": 94, "cohesive_energy_eV_per_atom": 5.37, "band_gap_eV": 0.0, "states_at_fermi_level_per_eV_per_atom": 0.66, "unenhanced_sommerfeld_coefficient_mJ_per_K2_per_mol_of_atoms": 1.56, "density_g_per_cm3": 7.32, "volume_Å3_per_atom": 16.74, "magnetic_order": "none", "formation_energy_with_spin_orbit_eV_per_atom": -0.804, "band_gap_with_spin_orbit_eV": 0.0, "states_at_fermi_level_with_spin_orbit_per_eV_per_atom": 0.61, "dimensions_of_bonding": 3, "is_polar": false, "nearest_neighbours_Å": {"Cu–Al": 2.51, "Ir–Al": 2.64, "Sc–Ir": 2.77}, "neighbours": {"Sc": "4 Ir at 2.77 Å, 1 Cu at 2.83 Å, 6 Al (2 at 2.98 and 4 at 3.07 Å) and 6 Sc (4 at 3.61 and 2 at 3.66 Å)", "Ir": "3 Al at 2.64 Å and 6 Sc at 2.77 Å", "Cu": "6 Al at 2.51 Å and 3 Sc at 2.83 Å", "Al": "2 Cu at 2.51 Å, 2 Ir at 2.64 Å, 2 Al at 2.96 Å and 6 Sc (2 at 2.98 and 4 at 3.07 Å)"}, "shortest_distances_of_other_pairs_Å": {"Ir–Ir": 3.66, "Cu–Cu": 3.66}, "lowest_mixture_of_other_formulas": [{"formula": "Sc6Ir5Al7", "space_group": "P6_3/mcm", "share_of_atoms": 0.75, "formation_energy_eV_per_atom": -1.045, "structure_is_from": "OQMD"}, {"formula": "ScCu2Al", "space_group": "Fm-3m", "share_of_atoms": 0.167, "formation_energy_eV_per_atom": -0.435, "structure_is_from": "the Materials Project"}, {"formula": "Sc3IrCu2", "space_group": "P-3m1", "share_of_atoms": 0.083, "formation_energy_eV_per_atom": -0.589, "structure_is_from": "Alexandria"}], "energy_above_that_mixture_meV_per_atom": 94}, "structure": {"cell": {"a": 6.892, "c": 3.662}, "sites": [["Sc", "3f", 0.4108, 0, 0], ["Ir", "2d", "1/3", "2/3", 0.5], ["Cu", "1a", 0, 0, 0], ["Al", "3g", 0.7517, 0, 0.5]], "relaxed_in": "r²SCAN", "before_relaxation": {"source": "a calculated one from the Open Quantum Materials Database", "space_group": "P-62m", "cell": {"a": 6.956, "c": 3.651}, "sites": [["Sc", "3f", 0.4112, 0, 0], ["Ir", "2d", "1/3", "2/3", 0.5], ["Cu", "1a", 0, 0, 0], ["Al", "3g", 0.7501, 0, 0.5]]}}, "notes_on_the_results": {"notes": ["DFT reaches this structure both by itself and after a learned potential has taken the relaxation's first steps. No distortion of lower symmetry was looked for, except any that an order of spins or orbitals brings, so the crystal may be unstable against one.", "No lower state came from starting with parallel or opposed spins."]}, "run_times": {"relaxation_and_ground_state": ["The learned potential PET-MAD, first guess at the structure, which DFT may not use (9 atoms): 10 s on 4 vCPUs (AMD EPYC).", "r²SCAN single point, 12 runs: from 10 s (9 atoms, 360 k-points, light settings) to 59 s (9 atoms, 250 k-points, spin-polarised, light settings) on 4 vCPUs (Intel Xeon), summing to 5.9 min.", "r²SCAN single point, 7 runs (spin-polarised, light settings): from 8 s (18 atoms, 5×5×5 k-mesh) to 37 s (18 atoms, 180 k-points) on 16 vCPUs, summing to 2.2 min.", "r²SCAN relaxation, 3 runs (9 atoms): from 30 s (128 k-points, 6 steps) to 67 s (360 k-points, 8 steps) on 4 vCPUs (Intel Xeon), summing to 2.5 min.", "r²SCAN relaxation (9 atoms, 686 k-points, 5 steps): 11 s on 16 vCPUs (AMD EPYC).", "r²SCAN single point with band energies (9 atoms, 396 k-points, bands at 148 k-points): 15 s on 16 vCPUs (Intel Xeon).", "r²SCAN single point with density of states (9 atoms, 200 k-points, 1,600-point k-mesh for the density of states): 20 s on 4 vCPUs (Intel Xeon).", "r²SCAN+SOC single point with density of states (9 atoms, 200 k-points, 1,600-point k-mesh for the density of states): 40 s on 16 vCPUs (Intel Xeon).", "Together these used 88 vCPU-minutes."]}}